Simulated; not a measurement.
{"material": "amorphous Sb₂₅Se₄₄S₃₁", "nominal_atomic_percent": {"S": 31.0, "Sb": 25.0, "Se": 44.0}, "how_its_cells_were_made": "A learned potential (a NEP) cooled 6 melts of about 100 atoms (starting temperature 1200 K) at 0.7 K/ps, under 0.3 GPa, and another, PET-MAD, annealed them. VASP, in r²SCAN+rVV10 without spin, then relaxed each glass's atoms and volume at 0 K. The melts were cooled under a load, which was chosen to bring six trial glasses near their measured densities. So fast a quench leaves more disorder than a real glass has, and the composition may really crystallise or unmix.", "cells": 6, "density": {"method": "The volume that VASP's r²SCAN+rVV10 gave after the learned potential's quench.", "known_error": "It was about 4% under the measured density in 32 chalcogenide glasses and films.", "g_per_cm3": 4.3}, "thermal_conductivity": {"method": "Calculated by the harmonic theory of Allen and Feldman, in r²SCAN+rVV10 without spin, by our plane-wave PAW DFT code. That relaxed each cell's atoms again at its volume, to 0.003 eV/Å, and found its force constants by perturbation theory, at 300 eV and Γ. They were interpolated to 4×4×4 wavevectors, with the long-ranged forces of the Born charges. Those forces are left out in cells 2, 3, 4, 5 and 6, where the filled and empty levels at that k-point, which may be a defect's, lie within 0.5 eV, and the levels there are smeared by 0.05 eV. A mode's diffusivity sums its couplings to the others by the heat flux, and we gave that sum's delta function a Gaussian's standard deviation of 0.38 to 0.42 meV, which is four spacings of the lower half of the modes. The modes have Bose–Einstein statistics, and the structure is frozen at every temperature. Anharmonicity, the long free paths of sound waves, any electrons' heat and a film's interfaces are left out.", "known_error": "It usually reads low, and it failed its check on changes. For about 35 chalcogenide glasses and films at room temperature, it gave a median of about 0.75 of the measured value, and 0.6 to 1.15 for eight in ten. Most bulk selenides read about 0.7, as did Ge₂Sb₂Te₅, the best-measured film, while one laboratory's films and two Te-rich glasses mostly read high. It followed the changes among bulk Ge–Ga–Se glasses, but among like tellurides it did worse than assuming none. Other temperatures are unchecked, and many such glasses soften or crystallise below 600 K.", "numerical_tests": "In tests on about ten chalcogenide cells, another k-point moved the value at 300 K by up to 4%, and the recommended 500 eV by about 1% at most. Leaving out the Born charges' forces lowered it by 2 to 6%. VASP's force constants, with our own sum, gave 7% more in one cell. Twice the atoms moved GeSe₂'s by −1 ± 3%.", "cautions": ["Some of these results are doubtful; see the notes after them."], "at_300_k_w_per_m_k": 0.147, "its_standard_error_over_the_cells": 0.004, "by_cell_at_300_k_w_per_m_k": {"1": 0.142, "2": 0.164, "3": 0.138, "4": 0.149, "5": 0.145, "6": 0.144}, "thermal_diffusivity_at_300_k_mm2_per_s": 0.109, "by_temperature_w_per_m_k": {"100 K": 0.135, "150 K": 0.142, "200 K": 0.145, "250 K": 0.146, "300 K": 0.147, "400 K": 0.148, "500 K": 0.148, "600 K": 0.148}, "notes_on_the_results": {"cautions": ["In cells 1, 2, 3 and 6, some interpolated modes away from Γ are imaginary, and are left out."]}}, "minimum_thermal_conductivity": {"method": "Cahill and Pohl's formula, for comparison, with the speeds of sound from Voigt's averages of VASP's r²SCAN+rVV10 elastic constants. For those a learned potential proposed how the ions follow a strain.", "known_error": "It reads high. For about 35 chalcogenides, the value at 300 K was a median 1.3 times the measured one, and 1.1 to 2.1 for eight in ten. Such cells' Young's moduli average about 14% under the measured ones, so the speeds are probably a little low.", "longitudinal_and_transverse_speeds_km_per_s": [2.32, 1.24], "at_300_k_w_per_m_k": 0.28, "at_high_temperature_w_per_m_k": 0.28}, "thermodynamics": {"method": "Our harmonic sums over the same r²SCAN+rVV10 modes of our DFT code, at constant volume.", "known_error": "They weren't checked against measurements. They leave out anharmonicity, expansion, the glass transition and the configurational entropy.", "heat_capacity_j_per_g_k": {"100 K": 0.227, "150 K": 0.27, "200 K": 0.292, "250 K": 0.305, "300 K": 0.312, "400 K": 0.32, "500 K": 0.324, "600 K": 0.327}, "vibrational_entropy_at_300_k_j_per_k_and_mole_of_atoms": 40.9, "zero_point_energy_mev_per_atom": 28.0}, "vibrations": {"method": "Our sums over the same harmonic r²SCAN+rVV10 modes and Allen–Feldman diffusivities of our DFT code, with the cells pooled. A participation ratio is 1 where all atoms share a mode's energy equally.", "known_error": "They weren't checked against measurements. In four cells of various glasses, VASP's wavenumbers agreed within about 5 cm⁻¹ (root mean square). So small a cell describes the lowest band poorly, and overstates a localised mode's participation ratio.", "columns": ["per cent of the modes", "their mean diffusivity in mm²/s", "per cent of the conductivity at 300 K", "their mean participation ratio at Γ", "per cent of the infrared intensity at Γ, by the Born charges of cell 1"], "by_wavenumber_per_cm": {"0 to 50": [16.8, 0.299, 48.8, 0.43, 2.5], "50 to 100": [25.6, 0.142, 34.9, 0.4, 8.4], "100 to 150": [15.7, 0.062, 9.2, 0.25, 15.1], "150 to 200": [12.7, 0.032, 3.7, 0.13, 17.7], "200 to 250": [9.7, 0.018, 1.5, 0.08, 11.5], "250 to 300": [7.9, 0.019, 1.2, 0.06, 26.1], "300 to 350": [6.9, 0.011, 0.6, 0.04, 16.1], "350 to 400": [2.7, 0.001, 0.0, 0.02, 2.1], "400 to 450": [0.8, 0.0, 0.0, 0.02, 0.1], "450 to 500": [1.1, 0.001, 0.0, 0.02, 0.4], "500 to 550": [0.1, 0.0, 0.0, 0.02, 0.1], "550 to 600": [0.1, 0.0, 0.0, 0.02, 0.0]}}, "run_times": ["r²SCAN+rVV10 relaxation, perturbation theory with a field and Allen–Feldman sums in our DFT code (97 atoms): 1,038 s on 16 vCPUs (AMD EPYC).", "r²SCAN+rVV10 relaxation, perturbation theory and Allen–Feldman sums in our DFT code, 5 runs (97 to 103 atoms): 735 to 1,041 s each on 16 vCPUs (AMD EPYC)."]}